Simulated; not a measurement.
{"formula": "FeCo2Pt", "space_group": "I4/mmm", "property": "electric field gradients and quadrupole couplings", "method": {"name": "r²SCAN", "program": "dft", "known_error": "These runs use the DFT code's usual PAW data, as the ground state did."}, "notes": ["The gradients are for atoms at rest. Vzz is the tensor's principal value of largest size. A coupling is the size of eQVzz/h, for the isotope's tabulated quadrupole moment Q (Stone, IAEA, INDC(NDS)-0833, 2021).", "Spin–orbit coupling is left out, which can move the gradients at and beside Pt. In our tests it moved some heavy elements' by next to nothing, and Bi's in Bi₂Se₃ by over half.", "We haven't compared a gradient at Pt with measurement, so the known error doesn't cover it.", "The gradients are those of the magnetic state, whose order, uneven filling of the orbitals or slight distortion can give a site a gradient or an asymmetry that the structure's symmetry forbids. Where it makes a site's atoms differ, the largest is given. An NQR line leaves out the hyperfine field of that order, which would split it.", "The remaining notes are on the crystal's structure and ground state.", "r²SCAN puts the magnetic metals Cr, Fe and Co too low in energy beside many of their compounds, so one that has been made can seem unstable, most of all where that element is among its competing phases.", "r²SCAN can give a metal moments that are too large, or that the real one lacks, and can choose the wrong order."], "caution": "Some of these results are doubtful; see the notes after them.", "structure": {"cell": {"a": 3.668, "c": 7.387}, "sites": [["Fe", "2a", 0, 0, 0], ["Co", "4d", 0, 0.5, 0.25], ["Pt", "2b", 0, 0, 0.5]], "relaxed_in": "r²SCAN", "starting_structure": "a calculated one from the Alexandria database"}, "values": {"sites": {"Fe": {"Vzz_1e21_V_per_m2": -1.68, "asymmetry": 0.0}, "Co": {"Vzz_1e21_V_per_m2": -0.99, "asymmetry": 0.0, "isotope": "59Co", "quadrupole_coupling_size_MHz": 10.1, "highest_NQR_line_MHz": 2.16}, "Pt": {"Vzz_1e21_V_per_m2": -2.71, "asymmetry": 0.0, "Vzz_axis": "along c"}}}, "ground_state": {"method": "r²SCAN", "program": "dft", "energy_above_hull_meV_per_atom": 99, "magnetic_order": "ferromagnetic"}, "notes_on_the_results": {"notes": ["By Löwdin's projections in the DFT code, Pt's d orbitals hold 9.06 electrons, and dxy + dx²−y² − (dxz + dyz)/2 − dz² is −0.02, with z along the axis of Vzz. These counts move charge from anions to cations, so they compare only between sites with like neighbours, and to about 0.03 electron. A positive imbalance makes Vzz more positive, but uneven p orbitals, which aren't counted, often outweigh it.", "The gradient at Pt is what is left of large parts that cancel.", "At Fe and Co, a coarser mesh of k-points may change the gradient by up to a quarter, or by 0.04 × 10²¹ V/m² where it is small."]}, "run_times": {"this_property": ["r²SCAN single point with electric field gradients (4 atoms, 21,296 k-points, spin-polarised): 68 s on 16 vCPUs (Intel Xeon).", "r²SCAN single point with electric field gradients on a coarser k-mesh as a check (4 atoms, 8,192 k-points, spin-polarised): 3.2 min on 4 vCPUs (Intel Xeon).", "r²SCAN single point (4 atoms, 4,500 k-points, spin-polarised): 2.5 min on 4 vCPUs (Intel Xeon).", "Together these used 41 vCPU-minutes."]}}